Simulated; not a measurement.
{"material": "amorphous SiO₂/largely crystalline HfO₂ with an oxide layer of 75% Sr and 25% Y", "family": "dipole layers between amorphous silica and largely crystalline hafnia", "design": {"dopant": "Y", "codopant": "Sr", "share": 75}, "added_cations_1e14_per_cm2": {"Sr": 5.44, "Y": 1.81}, "method": "Learned potentials made this structure. NEP89 quenched the two films, and PET-MAD relaxed them, and then, with every mass set to 25 u, melted the middle of the stack at 5000 K, held it at 3200 K for 4.5 ps, cooled it to 1400 K in 9 ps and then to 100 K, and relaxed it. r²SCAN at 500 eV (PAW, Γ point, dipole correction) then relaxed it for up to 12 steps, towards 0.12 eV/Å. Atoms tagged 0 stayed where the potentials put them, and those tagged 2 moved as one body. The undoped stacks' and crystalline oxides' values were calculated beforehand in the DFT code, with the same PAW files. A threshold shift is the vacuum step of a blank, which is the same stack with a layer of HfO₂, less this stack's.", "check_against_measurements": "This method missed its check: for six elements, differences between mean shifts were 0.32 V off, where 0.25 was allowed and predicting no change gives 0.44. That supports a large change's direction, and not its size. The other quantities are unchecked. Measured with Sr alone, in other stacks: the most negative of five caps of unknown dose (Kirsch et al., Applied Physics Letters, 2008), whose shifts were 0.25 to 0.6 V in size (Sivasubramani et al., VLSI Symposium 2007). Measured with Y alone, in other stacks: −0.14 V for 0.1 nm of its oxide, and −0.22 V for 0.7 nm (Zheng et al., IEEE Transactions on Electron Devices, 2022).", "limits": "There is no silicon channel, gate metal or fixed charge, and the layer was put at the interface by hand. The potentials have no explicit long-range electrostatics. PET-MAD's energies favour large dipoles more than r²SCAN's do, so it probably exaggerates differences between layers. The slab's free faces can set its gap. The melt's height is fixed by an assumed volume for each oxide, which the added thickness mostly repeats.", "note": "This is one small glass. Its step scatters from glass to glass by 0.6 to 1.2 V, depending on the layer, so only the mean of many is a prediction. A state's shares are as the DFT code divides it among the atoms, and another division would give other shares.", "zero_of_the_shifts": "The blank only adds HfO₂ to HfO₂, which should shift nothing, yet its vacuum step lies 0.26 ± 0.05 V from that of the stack with no layer, for an unknown cause. So the zero of these shifts is unsure by about that much, and those from the blank were mostly more negative than the measured ones.", "threshold_shift_of_all_cells_V": {"mean": -1.021, "standard_error": 0.069, "cells": 126, "mean_from_the_stack_with_no_layer": -0.76}, "r2SCAN": {"vacuum_step_hafnia_less_silica_eV": -0.203, "slab_gap_eV": 3.564, "highest_filled_state_shares": {"O": 0.96, "Si": 0.0, "Hf": 0.04, "Y": 0.0, "Sr": 0.0}, "lowest_empty_state_shares": {"O": 0.6, "Si": 0.32, "Hf": 0.0, "Y": 0.02, "Sr": 0.06}, "threshold_shift_V": -1.742, "largest_force_left_eV_per_angstrom": 0.118, "dopants": {"Sr": {"effective_coordination_number": 4.9, "oxygen_bond_angstrom": 2.516, "share_of_its_oxygens_on_Si": 0.63, "share_of_its_oxygens_on_Hf": 0.48}, "Y": {"effective_coordination_number": 4.64, "oxygen_bond_angstrom": 2.247, "share_of_its_oxygens_on_Si": 0.44, "share_of_its_oxygens_on_Hf": 0.67}}, "Si_O_Si_bridges": 39, "oxygens_on_one_Si": 17, "O_O_bonds": 0}, "structure_from_the_learned_potentials": {"cell_angstrom": [10.5, 10.5, 29.0], "elements": "O O O O O Si Si O Si Si Si Si O O O O O O Si O O O Si O Si Si O Si Si O O O O O O Si O O O O Si O O O O Si Si Si O O O Si Si Si O O O O O O O Si O O O Si O O Si Si O O Hf Hf O Hf Hf O Hf O O O O O Hf O O O O Hf O O Hf Hf Hf Hf Hf O Hf O O Hf Hf O O O O O O O O Hf O O Hf O Hf O O O O O Hf O O Hf O O O O O Hf O O O O Hf O Hf O O O Hf O Y O O O Sr Sr Sr O O O O O Sr Sr O Y Sr", "tags": "11100010101011010011110001001100010111001110101101010011110111000111000021212112221112111112212111112221211122222222222121111112212221112112122211111111111111111", "positions_angstrom": [[8.932, 10.212, 10.411], [0.384, 8.869, 9.147], [1.084, 1.624, 16.707], [3.056, 2.138, 5.219], [9.836, 2.84, 7.512], [6.588, 8.017, 8.469], [9.317, 4.712, 14.811], [6.633, 6.939, 7.265], [2.127, 8.467, 9.317], [5.746, 5.693, 6.777], [7.512, 0.952, 14.171], [9.728, 3.36, 5.958], [1.625, 6.895, 10.317], [4.801, 0.455, 11.292], [7.892, 8.933, 8.314], [2.027, 4.257, 9.974], [4.562, 0.267, 6.386], [6.863, 2.815, 7.452], [6.329, 7.385, 11.59], [10.449, 0.014, 12.454], [9.398, 2.295, 11.39], [6.304, 7.243, 9.902], [1.737, 2.535, 6.053], [1.404, 1.349, 7.129], [3.181, 6.99, 6.632], [0.91, 5.46, 9.975], [0.522, 5.616, 8.461], [4.098, 9.515, 7.253], [0.766, 7.042, 15.55], [2.192, 5.31, 12.793], [2.936, 9.624, 8.405], [5.341, 8.984, 8.142], [10.031, 4.957, 6.083], [2.035, 6.008, 15.626], [1.696, 6.51, 6.231], [1.774, 2.68, 10.43], [2.744, 9.0, 10.792], [4.836, 3.112, 12.088], [3.284, 7.019, 8.267], [5.412, 4.876, 8.138], [3.958, 9.631, 11.816], [0.681, 1.87, 9.562], [6.673, 2.35, 14.265], [1.871, 3.975, 6.821], [7.832, 0.628, 12.588], [6.883, 3.196, 5.857], [9.289, 3.854, 11.795], [4.649, 2.026, 10.925], [3.531, 8.483, 6.13], [3.257, 9.843, 13.241], [0.426, 2.668, 5.097], [1.467, 3.937, 13.198], [5.512, 3.273, 8.252], [0.095, 1.511, 8.084], [10.17, 4.932, 10.88], [7.775, 7.706, 12.116], [1.43, 2.808, 12.004], [7.78, 4.262, 11.907], [6.562, 4.777, 5.728], [5.103, 8.463, 11.88], [8.983, 1.132, 14.893], [9.31, 9.594, 8.972], [9.449, 0.382, 7.987], [4.343, 6.039, 6.052], [8.344, 2.953, 5.25], [9.195, 0.68, 11.724], [5.587, 2.706, 9.741], [5.585, 6.037, 12.269], [0.892, 5.282, 6.923], [4.426, 1.811, 6.01], [4.299, 2.592, 7.433], [5.72, 2.302, 5.162], [7.334, 1.887, 23.473], [1.089, 0.313, 18.408], [2.081, 0.744, 23.892], [9.318, 1.731, 16.842], [3.833, 1.894, 23.473], [5.084, 10.188, 20.155], [8.874, 8.787, 18.478], [2.078, 5.997, 23.9], [0.33, 3.147, 21.894], [9.081, 8.437, 23.842], [6.999, 7.711, 19.196], [4.927, 4.549, 14.704], [3.741, 8.904, 19.113], [5.586, 0.743, 23.896], [9.83, 10.332, 17.275], [4.481, 7.106, 18.381], [0.325, 9.013, 19.146], [6.402, 0.436, 18.667], [7.945, 8.217, 16.795], [0.328, 5.672, 22.086], [3.829, 7.147, 23.47], [0.317, 3.531, 19.764], [9.082, 9.805, 22.364], [3.757, 5.475, 19.428], [7.496, 5.844, 19.691], [6.907, 5.501, 17.804], [6.254, 4.053, 13.281], [5.444, 9.476, 17.681], [9.079, 5.995, 23.903], [0.33, 1.89, 23.473], [5.582, 9.808, 22.367], [5.585, 5.018, 20.226], [5.581, 5.999, 23.9], [2.002, 2.098, 19.311], [3.601, 4.405, 17.795], [9.293, 6.95, 19.485], [7.333, 0.422, 22.075], [5.58, 3.186, 23.847], [9.082, 3.182, 23.856], [2.08, 9.811, 22.364], [2.078, 8.438, 23.836], [0.33, 8.398, 21.883], [7.332, 7.144, 23.472], [0.33, 0.425, 22.078], [9.08, 4.554, 22.381], [7.34, 3.145, 21.894], [5.577, 8.44, 23.842], [7.363, 1.673, 17.342], [3.832, 8.399, 21.884], [6.662, 10.221, 14.734], [3.664, 1.531, 20.218], [5.043, 1.971, 18.901], [9.785, 3.715, 15.981], [6.19, 7.382, 17.316], [2.142, 4.537, 20.337], [7.336, 8.394, 21.886], [3.83, 5.672, 22.087], [5.293, 7.506, 15.432], [3.834, 0.425, 22.08], [5.581, 4.56, 22.378], [2.083, 3.185, 23.848], [8.039, 10.251, 19.485], [9.05, 4.473, 20.248], [2.73, 9.816, 17.631], [0.329, 7.146, 23.47], [7.762, 4.91, 14.546], [0.678, 6.92, 18.934], [9.08, 0.739, 23.894], [10.014, 2.026, 18.785], [7.333, 5.671, 22.086], [2.078, 4.558, 22.376], [3.833, 3.147, 21.891], [1.744, 3.834, 16.666], [0.359, 7.443, 17.058], [10.13, 4.122, 13.307], [9.966, 6.211, 14.891], [4.092, 5.657, 10.323], [7.759, 8.05, 14.458], [5.791, 3.562, 16.842], [3.184, 1.999, 10.22], [2.506, 7.226, 19.672], [2.44, 10.265, 20.162], [0.977, 8.297, 14.561], [1.872, 3.219, 14.542], [1.019, 0.412, 14.53], [4.461, 9.826, 15.452], [0.637, 4.912, 18.311], [3.833, 6.227, 14.307], [0.489, 8.215, 12.179]]}, "structure_after_r2SCAN": {"cell_angstrom": [10.5, 10.5, 29.0], "elements": "O O O O O Si Si O Si Si Si Si O O O O O O Si O O O Si O Si Si O Si Si O O O O O O Si O O O O Si O O O O Si Si Si O O O Si Si Si O O O O O O O Si O O O Si O O Si Si O O Hf Hf O Hf Hf O Hf O O O O O Hf O O O O Hf O O Hf Hf Hf Hf Hf O Hf O O Hf Hf O O O O O O O O Hf O O Hf O Hf O O O O O Hf O O Hf O O O O O Hf O O O O Hf O Hf O O O Hf O Y O O O Sr Sr Sr O O O O O Sr Sr O Y Sr", "tags": "11100010101011010011110001001100010111001110101101010011110111000111000021212112221112111112212111112221211122222222222121111112212221112112122211111111111111111", "positions_angstrom": [[8.942, 10.254, 10.392], [0.369, 8.87, 9.13], [1.004, 1.832, 16.621], [3.056, 2.138, 5.219], [9.836, 2.84, 7.512], [6.588, 8.017, 8.469], [9.324, 4.894, 14.711], [6.633, 6.939, 7.265], [2.112, 8.477, 9.317], [5.746, 5.693, 6.777], [7.508, 1.074, 14.098], [9.728, 3.36, 5.958], [1.634, 6.94, 10.28], [4.834, 0.479, 11.212], [7.892, 8.933, 8.314], [2.018, 4.279, 9.958], [4.562, 0.267, 6.386], [6.863, 2.815, 7.452], [6.288, 7.449, 11.57], [10.43, 0.1, 12.436], [9.4, 2.366, 11.344], [6.276, 7.258, 9.891], [1.737, 2.535, 6.053], [1.404, 1.349, 7.129], [3.181, 6.99, 6.632], [0.918, 5.496, 9.973], [0.522, 5.616, 8.461], [4.098, 9.515, 7.253], [0.797, 7.197, 15.462], [2.203, 5.385, 12.687], [2.936, 9.624, 8.405], [5.341, 8.984, 8.142], [10.031, 4.957, 6.083], [2.023, 6.12, 15.529], [1.696, 6.51, 6.231], [1.769, 2.708, 10.427], [2.708, 9.061, 10.782], [4.818, 3.162, 12.072], [3.284, 7.019, 8.267], [5.412, 4.876, 8.138], [3.937, 9.707, 11.765], [0.689, 1.88, 9.555], [6.668, 2.465, 14.176], [1.871, 3.975, 6.821], [7.807, 0.718, 12.516], [6.883, 3.196, 5.857], [9.274, 3.922, 11.754], [4.65, 2.064, 10.922], [3.531, 8.483, 6.13], [3.246, 10.026, 13.166], [0.426, 2.668, 5.097], [1.473, 4.032, 13.152], [5.512, 3.273, 8.252], [0.095, 1.511, 8.084], [10.153, 4.99, 10.837], [7.722, 7.814, 12.082], [1.425, 2.858, 11.997], [7.762, 4.322, 11.849], [6.562, 4.777, 5.728], [5.023, 8.485, 11.854], [8.971, 1.307, 14.801], [9.306, 9.599, 8.968], [9.449, 0.382, 7.987], [4.343, 6.039, 6.052], [8.344, 2.953, 5.25], [9.184, 0.753, 11.684], [5.592, 2.722, 9.738], [5.569, 6.097, 12.238], [0.892, 5.282, 6.923], [4.426, 1.811, 6.01], [4.299, 2.592, 7.433], [5.72, 2.302, 5.162], [7.186, 2.279, 23.364], [1.008, 0.582, 18.315], [1.933, 1.135, 23.784], [9.226, 1.973, 16.757], [3.686, 2.286, 23.364], [4.966, 10.541, 20.075], [8.795, 9.087, 18.421], [1.93, 6.389, 23.792], [0.183, 3.539, 21.785], [8.933, 8.828, 23.733], [6.899, 8.039, 19.143], [4.936, 4.713, 14.67], [3.638, 9.224, 19.048], [5.438, 1.135, 23.787], [9.734, 10.59, 17.212], [4.404, 7.437, 18.325], [0.262, 9.252, 19.016], [6.328, 0.737, 18.629], [7.9, 8.463, 16.741], [0.181, 6.064, 21.977], [3.681, 7.539, 23.361], [0.175, 3.84, 19.661], [8.934, 10.196, 22.255], [3.648, 5.828, 19.36], [7.393, 6.178, 19.636], [6.83, 5.826, 17.739], [6.243, 4.169, 13.26], [5.392, 9.79, 17.615], [8.931, 6.387, 23.794], [0.182, 2.282, 23.364], [5.435, 10.2, 22.259], [5.463, 5.348, 20.131], [5.433, 6.391, 23.791], [1.917, 2.465, 19.16], [3.524, 4.721, 17.757], [9.196, 7.242, 19.366], [7.186, 0.814, 21.966], [5.433, 3.577, 23.739], [8.934, 3.574, 23.747], [1.932, 10.202, 22.255], [1.93, 8.83, 23.727], [0.182, 8.79, 21.774], [7.184, 7.536, 23.364], [0.182, 0.817, 21.969], [8.933, 4.946, 22.272], [7.193, 3.536, 21.785], [5.429, 8.831, 23.733], [7.277, 1.936, 17.249], [3.684, 8.791, 21.775], [6.669, 10.343, 14.665], [3.552, 1.899, 20.11], [4.969, 2.298, 18.829], [9.757, 3.916, 15.9], [6.12, 7.694, 17.268], [1.958, 4.955, 20.218], [7.188, 8.786, 21.777], [3.682, 6.063, 21.978], [5.244, 7.709, 15.362], [3.687, 0.817, 21.971], [5.433, 4.951, 22.269], [1.935, 3.576, 23.739], [7.972, 10.56, 19.446], [8.931, 4.81, 20.142], [2.662, 10.112, 17.531], [0.181, 7.538, 23.361], [7.771, 5.09, 14.433], [0.59, 7.165, 18.855], [8.932, 1.13, 23.785], [9.904, 2.322, 18.676], [7.185, 6.063, 21.978], [1.93, 4.949, 22.268], [3.685, 3.539, 21.782], [1.698, 4.011, 16.667], [0.386, 7.648, 16.944], [10.131, 4.235, 13.249], [9.984, 6.396, 14.765], [4.083, 5.652, 10.334], [7.761, 8.175, 14.422], [5.724, 3.867, 16.903], [3.182, 2.031, 10.223], [2.404, 7.57, 19.566], [2.317, 10.623, 20.049], [1.081, 8.431, 14.47], [1.863, 3.349, 14.514], [1.022, 0.629, 14.47], [4.449, 10.054, 15.357], [0.503, 5.158, 18.169], [3.834, 6.386, 14.261], [0.524, 8.324, 12.157]]}, "run_times": ["melt and quench of 2 cells with the learned potential PET-MAD, 64 runs (161 atoms): 2,506 to 7,075 s each on 4 vCPUs (AMD EPYC, Intel Xeon).", "r²SCAN relaxation, 128 runs (161 atoms): 135 to 1,122 s each on 16 vCPUs (AMD EPYC, Intel Xeon).", "HSE06 single point, 4 runs (161 atoms): 545 to 1,214 s each on 16 vCPUs (AMD EPYC, Intel Xeon)."]}